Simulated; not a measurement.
{"formula": "Rb2CuHCl6", "space_group": "I4/mmm", "property": "orbital make-up of the electronic states", "method": {"name": "r²SCAN+rVV10, with Löwdin's projections of the states", "program": "our DFT code", "known_error": "In our tests on 61 crystals, our DFT code and VASP agreed within 0.05 eV on a centre and 1 point on a share nine times in ten, but another choice of orbitals often changes a share by 10 to 60% of itself, and typically moves a centre by 0.1 eV, or by 0.3 for an early metal's d and 0.7 for a metal's p."}, "notes": ["Our DFT code projects the states on free atoms' orbitals, made orthogonal by Löwdin's method, and our own script averages over energy, so counts and shares are approximate.", "A shell's centre is the mean energy of the middle 80% of its filled states, over all its element's atoms, and its marks are the means around their 10% and 90% points. Its count includes its share of the bonds, so a formally empty shell has one too.", "Energies are from the valence-band top, and states are counted down to −12 eV, or −17 for Rb 4p and Cl 3p. A shell may have gaps between its marks, so its centre is a mean and needn't be a level. Weight in a distant band can pull a mark far out, and the centre too.", "The shares of the highest filled and the lowest empty state are means over any states that are degenerate with them. Those within 0.3 eV can differ, since a flatter band nearby can outweigh that state.", "The rest of the states lies in shells that aren't named, such as most elements' outer s, or in no orbital, as between the atoms. Most metals' empty p shells aren't projected on, so their neighbours' counts and shares take in part of that weight.", "These states are calculated without spin–orbit coupling, which would split Rb 4p."], "caution": "The crystal's structure or ground state is in some doubt; see the notes after the results.", "structure": {"cell": {"a": 7.263, "c": 9.14}, "sites": [["Rb", "4d", 0, 0.5, 0.25], ["Cu", "2a", 0, 0, 0], ["H", "2b", 0, 0, 0.5], ["Cl", "4e", 0, 0, 0.3291], ["Cl", "8h", 0.2113, 0.2113, 0]], "relaxed_in": "r²SCAN+rVV10", "starting_structure": "a calculated one from the Alexandria database"}, "values": {"filled_shells": {"Rb 4p": {"electrons_per_atom": 6.0, "centre_eV": -8.65, "lower_mark_eV": -8.7, "upper_mark_eV": -8.6}, "Cu 3d": {"electrons_per_atom": 9.3, "centre_eV": -2.69, "lower_mark_eV": -4.2, "upper_mark_eV": -1.0}, "H 1s": {"electrons_per_atom": 0.5, "centre_eV": -4.89, "lower_mark_eV": -5.1, "upper_mark_eV": -3.3}, "Cl 3p": {"electrons_per_atom": 5.5, "centre_eV": -1.56, "lower_mark_eV": -4.0, "upper_mark_eV": -0.3}}, "shares_within_0.3_eV_of_the_valence_band_top_percent": {"Cl 3p": 93, "Cu 3d": 6, "the rest": 1}, "shares_within_0.3_eV_of_the_conduction_band_bottom_percent": {"Cl 3p": 69, "Cu 3d": 29, "the rest": 2}, "shares_of_the_highest_filled_state_percent": {"Cl 3p": 95, "Cu 3d": 4}, "shares_of_the_lowest_empty_state_percent": {"Cl 3p": 65, "Cu 3d": 32, "the rest": 3}}, "ground_state": {"method": "r²SCAN+rVV10", "program": "our DFT code", "energy_above_hull_meV_per_atom": 3, "magnetic_order": "none"}, "notes_on_the_results": {"notes": ["The highest energy at which Rb 4p holds most of the states is −8.56 eV, and the next band begins 3.20 eV above that.", "The remaining notes are on the crystal's structure and ground state.", "At its size, the gap in r²SCAN+rVV10 is typically 20 to 40% too narrow, by our tests, and can be under half the real one."]}, "run_times": {"this_property": ["Our DFT code, r²SCAN+rVV10 single point with density of states (10 atoms, 6×6×6 k-mesh, 11×11×11 k-mesh for the density of states): 16 s on 16 vCPUs (Intel Xeon)."]}}